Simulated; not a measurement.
{"formula": "FeTaNbO6", "space_group": "P4_2nm", "property": "infrared spectrum", "method": {"name": "r²SCAN+U (U = 2.5 eV on Fe), from the harmonic vibrations at Γ and the Born charges, with those charges from Berry phases, and with the electronic permittivity in HSE06", "program": "dft", "known_error": "In our tests of r²SCAN on 200 measured infrared and Raman lines of 41 crystals, half of the frequencies were within 1.6% and nine in ten within 7%, soft ones worst, but no intensity was compared with a measurement; none of those tests was on a magnet."}, "notes": ["By symmetry, the optical modes are 3B1 + 9B2, seen in Raman spectra alone; 8A1 + 14E, seen in both Raman and infrared spectra; and 3A2, seen in neither.", "Only a few kinds of bond are examined in naming a mode's motion, so it may also stretch others.", "The magnetic order has less symmetry than the atoms, and the modes are averaged over its domains, so any splitting that it causes is left out.", "The lines are at their harmonic, transverse frequencies, and a negative one is imaginary. Stability away from Γ wasn't calculated. Intensities are areas, averaged over directions and for a mole of the formula as it's written. A relative one has the largest as 100, and is null where symmetry forbids the line. Brackets give the direction of the field that is absorbed. Only the main shares of the kinetic energy are given.", "The values leave out spin–orbit coupling.", "The remaining notes are on the crystal's structure and ground state.", "In our tests on oxides, the gap in r²SCAN with a U missed measured ones by 0.5 eV on average, and was about as often too wide as too narrow.", "r²SCAN+U can choose the wrong magnetic order, or give one to a crystal that really has none."], "caution": "Some of these results are doubtful; see the notes after them.", "structure": {"cell": {"a": 4.773, "c": 9.19}, "sites": [["Fe", "2a", 0, 0, 0], ["Ta", "2a", 0, 0, 0.3318], ["Nb", "2a", 0, 0, 0.6706], ["O", "4c", 0.1887, 0.1887, 0.5], ["O", "4c", 0.2065, 0.2065, 0.1801], ["O", "4c", 0.2071, 0.2071, 0.821]], "relaxed_in": "r²SCAN+U (U = 2.5 eV on Fe)", "starting_structure": "a calculated one from the Alexandria database"}, "values": {"infrared_active_lines": 22, "strongest_line_cm-1": null, "as_calculated_for_the_unstable_structure": {"strongest_line_cm-1": 201, "its_intensity_km_per_mol": 4085, "total_intensity_km_per_mol": 15680, "highest_polar_longitudinal_frequency_cm-1": 858, "lines": [{"frequency_cm-1": -40, "symmetry": "E (⊥ c)", "relative_intensity": 0, "raman_active": true, "kinetic_energy": "Ta 62%, Nb 36%"}, {"frequency_cm-1": 121, "symmetry": "B2", "relative_intensity": null, "raman_active": true, "kinetic_energy": "Ta 52%, Fe 25%, Nb 17%"}, {"frequency_cm-1": 125, "symmetry": "B1", "relative_intensity": null, "raman_active": true, "kinetic_energy": "O 100%"}, {"frequency_cm-1": 128, "symmetry": "E (⊥ c)", "relative_intensity": 7, "raman_active": true, "kinetic_energy": "Fe 69%"}, {"frequency_cm-1": 163, "symmetry": "E (⊥ c)", "relative_intensity": 8, "raman_active": true, "kinetic_energy": "O 85%"}, {"frequency_cm-1": 175, "symmetry": "A2", "relative_intensity": null, "raman_active": false, "kinetic_energy": "O 100%"}, {"frequency_cm-1": 191, "symmetry": "E (⊥ c)", "relative_intensity": 0, "raman_active": true, "kinetic_energy": "Fe 75%, Ta 19%"}, {"frequency_cm-1": 201, "symmetry": "E (⊥ c)", "relative_intensity": 100, "raman_active": true, "kinetic_energy": "O 74%"}, {"frequency_cm-1": 219, "symmetry": "B2", "relative_intensity": null, "raman_active": true, "kinetic_energy": "Fe 48%, Ta 36%"}, {"frequency_cm-1": 219, "symmetry": "A1 (∥ c)", "relative_intensity": 6, "raman_active": true, "kinetic_energy": "Fe 68%, Ta 28%"}, {"frequency_cm-1": 220, "symmetry": "A2", "relative_intensity": null, "raman_active": false, "kinetic_energy": "O 100%"}, {"frequency_cm-1": 240, "symmetry": "E (⊥ c)", "relative_intensity": 13, "raman_active": true, "kinetic_energy": "Nb 62%, O 22%"}, {"frequency_cm-1": 251, "symmetry": "B2", "relative_intensity": null, "raman_active": true, "kinetic_energy": "Nb 56%, Fe 23%, O 19%"}, {"frequency_cm-1": 257, "symmetry": "A1 (∥ c)", "relative_intensity": 64, "raman_active": true, "kinetic_energy": "O 57%, Ta 20%, Fe 19%"}, {"frequency_cm-1": 265, "symmetry": "E (⊥ c)", "relative_intensity": 0, "raman_active": true, "kinetic_energy": "Nb 35%, Fe 28%, O 20%"}, {"frequency_cm-1": 286, "symmetry": "A1 (∥ c)", "relative_intensity": 43, "raman_active": true, "kinetic_energy": "Nb 71%, O 21%"}, {"frequency_cm-1": 298, "symmetry": "E (⊥ c)", "relative_intensity": 0, "raman_active": true, "kinetic_energy": "O 99%"}, {"frequency_cm-1": 305, "symmetry": "B1", "relative_intensity": null, "raman_active": true, "kinetic_energy": "O 100%"}, {"frequency_cm-1": 399, "symmetry": "B1", "relative_intensity": null, "raman_active": true, "kinetic_energy": "O 100%"}, {"frequency_cm-1": 401, "symmetry": "E (⊥ c)", "relative_intensity": 0, "raman_active": true, "kinetic_energy": "O 88%"}, {"frequency_cm-1": 405, "symmetry": "B2", "relative_intensity": null, "raman_active": true, "kinetic_energy": "O 94%"}, {"frequency_cm-1": 422, "symmetry": "E (⊥ c)", "relative_intensity": 4, "raman_active": true, "kinetic_energy": "O 90%", "motion": "stretches Nb–O"}, {"frequency_cm-1": 424, "symmetry": "A2", "relative_intensity": null, "raman_active": false, "kinetic_energy": "O 100%"}, {"frequency_cm-1": 429, "symmetry": "E (⊥ c)", "relative_intensity": 5, "raman_active": true, "kinetic_energy": "O 97%"}, {"frequency_cm-1": 448, "symmetry": "A1 (∥ c)", "relative_intensity": 0, "raman_active": true, "kinetic_energy": "O 97%"}, {"frequency_cm-1": 486, "symmetry": "E (⊥ c)", "relative_intensity": 58, "raman_active": true, "kinetic_energy": "O 88%"}, {"frequency_cm-1": 506, "symmetry": "B2", "relative_intensity": null, "raman_active": true, "kinetic_energy": "O 90%"}, {"frequency_cm-1": 521, "symmetry": "A1 (∥ c)", "relative_intensity": 7, "raman_active": true, "kinetic_energy": "O 100%"}, {"frequency_cm-1": 547, "symmetry": "E (⊥ c)", "relative_intensity": 60, "raman_active": true, "kinetic_energy": "O 99%", "motion": "stretches Nb–O and Ta–O"}, {"frequency_cm-1": 556, "symmetry": "E (⊥ c)", "relative_intensity": 6, "raman_active": true, "kinetic_energy": "O 99%", "motion": "stretches Ta–O"}, {"frequency_cm-1": 590, "symmetry": "B2", "relative_intensity": null, "raman_active": true, "kinetic_energy": "O 99%", "motion": "stretches Ta–O and Nb–O"}, {"frequency_cm-1": 605, "symmetry": "A1 (∥ c)", "relative_intensity": 0, "raman_active": true, "kinetic_energy": "O 100%", "motion": "stretches Ta–O and Nb–O"}, {"frequency_cm-1": 654, "symmetry": "A1 (∥ c)", "relative_intensity": 0, "raman_active": true, "kinetic_energy": "O 99%"}, {"frequency_cm-1": 661, "symmetry": "B2", "relative_intensity": null, "raman_active": true, "kinetic_energy": "O 89%", "motion": "stretches Nb–O"}, {"frequency_cm-1": 672, "symmetry": "B2", "relative_intensity": null, "raman_active": true, "kinetic_energy": "O 94%", "motion": "stretches Ta–O and Nb–O"}, {"frequency_cm-1": 849, "symmetry": "A1 (∥ c)", "relative_intensity": 1, "raman_active": true, "kinetic_energy": "O 100%", "motion": "stretches Ta–O and Nb–O"}, {"frequency_cm-1": 875, "symmetry": "B2", "relative_intensity": null, "raman_active": true, "kinetic_energy": "O 98%", "motion": "stretches Ta–O and Nb–O"}]}}, "ground_state": {"method": "r²SCAN+U", "program": "dft", "energy_above_hull_meV_per_atom": 12, "magnetic_order": "antiferromagnetic"}, "notes_on_the_results": {"notes": ["The field's k-mesh was a little too coarse. So HSE06's response is corrected by half of the change that PBEsol+U shows from that mesh to a converged one, since HSE06's electronic permittivity changed by about that share in our tests. Uncorrected, the mean electronic permittivity is 5.19. In our tests HSE06's electronic permittivity was 5% below the measured one in MnO, and 7 to 25% below PBEsol+U's in four oxides.", "No line or strength counts as a value, since the structure is unstable.", "The Born charges, as means over directions and each element's atoms, are 2.36 for Fe, 7.65 for Ta, 7.66 for Nb and −2.94 for O. A line's dipole needn't follow from the mean Born charges, since their principal values run from 1.94 to 3.18 for Fe and from −5.62 to −1.26 for O.", "An imaginary frequency means that in r²SCAN+U the crystal would distort along that vibration. Moving the atoms along the vibration at 40i cm⁻¹ would lower the space group to Cm or Pc, or further, depending on how its components are combined."]}, "run_times": {"this_property": ["r²SCAN+U finite-difference Γ-point phonons with their ground state (36 atoms, 32 k-points, spin-polarised): 74 min on 16 vCPUs (Intel Xeon).", "r²SCAN+U single point with Berry-phase polarisation, 55 runs (36 atoms, 72 k-points, spin-polarised): 41 s to 3.2 min each on 16 vCPUs, summing to 1.7 h.", "HSE06 single point (36 atoms, 12 k-points, spin-polarised): 21 min on 16 vCPUs (Intel Xeon).", "HSE06 DFPT permittivity and Born charges with their ground state (36 atoms, 12 k-points, spin-polarised): 1.7 h on 32 vCPUs (Intel Xeon).", "PBEsol+U single point, 2 runs (36 atoms, 24 k-points, spin-polarised): 28 to 29 s each on 4 vCPUs (AMD EPYC).", "PBEsol+U single point (36 atoms, 90 k-points, spin-polarised): 36 s on 16 vCPUs (Intel Xeon).", "PBEsol+U search for the lowest filling of the orbitals (36 atoms, 12 k-points, spin-polarised, light settings): 2.6 min on 4 vCPUs (AMD EPYC).", "PBEsol+U single point with band energies, 3 runs (36 atoms, 90 k-points, spin-polarised): from 21 s (bands at 10 k-points) to 3.1 min (bands at 75 k-points) on 16 vCPUs, summing to 3.9 min.", "PBEsol+U DFPT permittivity and Born charges with their ground state (36 atoms, 12 k-points, spin-polarised): 5.2 min on 16 vCPUs (Intel Xeon).", "PBEsol+U DFPT permittivity and Born charges with their ground state (36 atoms, 32 k-points, 160-point k-mesh for the field's response in a reduced basis, spin-polarised): 18 min on 32 vCPUs (Intel Xeon).", "Together these used 120 vCPU-hours."]}}